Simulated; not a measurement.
{"formula": "CaSc5S6", "space_group": "C2/m", "property": "orbital make-up of the electronic states", "method": {"name": "r²SCAN, with Löwdin's projections of the states", "program": "our DFT code", "known_error": "In our tests on 61 crystals, our DFT code and VASP agreed within 0.05 eV on a centre and 1 point on a share nine times in ten, but another choice of orbitals often changes a share by 10 to 60% of itself, and typically moves a centre by 0.1 eV, or by 0.3 for an early metal's d and 0.7 for a metal's p."}, "notes": ["Our DFT code projects the states on free atoms' orbitals, made orthogonal by Löwdin's method, and our own script averages over energy, so counts and shares are approximate.", "A shell's centre is the mean energy of the middle 80% of its filled states, over all its element's atoms, and its marks are the means around their 10% and 90% points. Its count includes its share of the bonds, so a formally empty shell has one too.", "Energies are from the Fermi level, and states are counted down to −17 eV. A shell may have gaps between its marks, so its centre is a mean and needn't be a level. Weight in a distant band can pull a mark far out, and the centre too.", "Densities of states are of both spins, and are converged to about 5%, except beside narrow peaks and in dips. Those at the Fermi level are averaged over about 0.1 eV, so beside a steep edge they take in its tail.", "The rest of the states lies in shells that aren't named, such as most elements' outer s, or in no orbital, as between the atoms. Most metals' empty p shells aren't projected on, so their neighbours' counts and shares take in part of that weight.", "The empty d shell of Ca is projected on for the shares, and not for the counts.", "The d shells of Ca and Sc are wide enough to take in part of the neighbours' states, so their weight in the filled states and at the Fermi level can be too high."], "structure": {"cell": {"a": 6.46, "b": 11.184, "c": 6.471, "beta": 109.49}, "sites": [["Ca", "2a", 0, 0, 0], ["Sc", "2d", 0, 0.5, 0.5], ["Sc", "4g", 0, 0.3345, 0], ["Sc", "4h", 0, 0.1613, 0.5], ["S", "4i", 0.2576, 0, 0.7473], ["S", "8j", 0.2433, 0.3286, 0.7429]], "relaxed_in": "r²SCAN", "starting_structure": "a calculated one from the Alexandria database"}, "values": {"filled_shells": {"Sc 3d": {"electrons_per_atom": 2.0, "centre_eV": null, "lower_mark_eV": null, "upper_mark_eV": -0.2}, "S 3p": {"electrons_per_atom": 4.9, "centre_eV": -5.47, "lower_mark_eV": -6.8, "upper_mark_eV": -4.4}}, "states_at_the_fermi_level_per_eV_per_atom": 0.45, "mean_states_per_eV_per_atom_in_ranges_from_the_fermi_level": {"−1.5 to 0 eV": 0.26, "−0.3 to 0 eV": 0.42, "0 to 0.3 eV": 0.49, "0 to 1.5 eV": 0.93}, "shares_at_the_fermi_level_percent": {"Sc 3d": 82, "S 3p": 6, "Ca 3d": 4, "the rest": 7}, "states_at_the_fermi_level_per_eV_per_atom_of_its_element": {"Ca 3d": 0.23, "Sc 3d": 0.88, "S 3p": 0.058}}, "ground_state": {"method": "r²SCAN", "program": "our DFT code", "energy_above_hull_meV_per_atom": 41, "magnetic_order": "none"}, "notes_on_the_results": {"notes": ["Part of Sc 3d lies far down, among the s bands, which pull its lower mark down to −9.9 eV, and can pull its centre too, which comes out at −3.56 eV, so neither is given as a value.", "Within 1.5 eV of the Fermi level the density of states, per eV and atom and averaged over about 0.1 eV, is highest (1.65) at the upper end of that range. Within 1.5 eV of the Fermi level it is lowest (0.097) at the lower end of that range."]}, "run_times": {"this_property": ["Our DFT code, r²SCAN single point with density of states, 2 runs (12 atoms, 294 k-points, 1,584-point k-mesh for the density of states): 41 to 44 s each on 16 vCPUs (AMD EPYC).", "Of these, the runs added for the analysis of the shells (methods run: r²SCAN) used 11 vCPU-minutes.", "Of these, the runs added for the analysis of the Fermi level (methods run: r²SCAN) used 12 vCPU-minutes.", "A calculation may also rest on runs that weren't added for it."]}}